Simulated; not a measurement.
{"formula": "Sr2Ag3", "space_group": "Cmcm", "property": "orbital make-up of the electronic states", "method": {"name": "r²SCAN, with Löwdin's projections of the states", "program": "our DFT code", "known_error": "In our tests on 61 crystals, our DFT code and VASP agreed within 0.05 eV on a centre and 1 point on a share nine times in ten, but another choice of orbitals often changes a share by 10 to 60% of itself, and typically moves a centre by 0.1 eV, or by 0.3 for an early metal's d and 0.7 for a metal's p."}, "notes": ["Our DFT code projects the states on free atoms' orbitals, made orthogonal by Löwdin's method, and our own script averages over energy, so counts and shares are approximate.", "A shell's centre is the mean energy of the middle 80% of its filled states, over all its element's atoms, and its marks are the means around their 10% and 90% points. Its count includes its share of the bonds, so a formally empty shell has one too.", "Energies are from the Fermi level, and states are counted down to −12 eV. A shell may have gaps between its marks, so its centre is a mean and needn't be a level. Weight in a distant band can pull a mark far out, and the centre too.", "Densities of states are of both spins, and are converged to about 5%, except beside narrow peaks and in dips. Those at the Fermi level are averaged over about 0.1 eV, so beside a steep edge they take in its tail.", "The empty d shell of Sr is projected on for the shares, and not for the counts.", "The d shell of Sr is wide enough to take in part of the neighbours' states, so its weight at the Fermi level can be too high."], "caution": "Some of these results are doubtful; see the notes after them.", "values": {"filled_shells": {"Ag 4d": {"electrons_per_atom": 9.9, "centre_eV": -4.95, "lower_mark_eV": -5.7, "upper_mark_eV": -4.2}}, "states_at_the_fermi_level_per_eV_per_atom": 0.46, "mean_states_per_eV_per_atom_in_ranges_from_the_fermi_level": {"−1.5 to 0 eV": 0.35, "−0.3 to 0 eV": 0.45, "0 to 0.3 eV": 0.44, "0 to 1.5 eV": 0.68}, "shares_at_the_fermi_level_percent": {"Sr 4d": 49, "Ag 4d": 3, "the rest": 48}, "states_at_the_fermi_level_per_eV_per_atom_of_its_element": {"Sr 4d": 0.57, "Ag 4d": 0.027}}, "structure": {"cell": {"a": 4.228, "b": 28.88, "c": 4.726}, "sites": [["Sr", "4c", 0, 0.0708, 0.25], ["Sr", "4c", 0, 0.797, 0.25], ["Ag", "4c", 0, 0.3822, 0.25], ["Ag", "4c", 0, 0.4765, 0.25], ["Ag", "4c", 0, 0.6711, 0.25]], "relaxed_in": "r²SCAN", "starting_structure": "a calculated one from the Alexandria database"}, "ground_state": {"method": "r²SCAN", "program": "our DFT code", "energy_above_hull_meV_per_atom": 17, "magnetic_order": "none"}, "notes_on_the_results": {"notes": ["Within 1.5 eV of the Fermi level the density of states, per eV and atom and averaged over about 0.1 eV, is highest (0.91) at +0.90 eV. Within 1.5 eV of the Fermi level it is lowest (0.24) at the lower end of that range.", "The rest of the states lies in shells that aren't named, such as most elements' outer s, or in no orbital, as between the atoms. At the Fermi level it is so large that the named shells are a poor description. Most metals' empty p shells aren't projected on, so their neighbours' counts and shares take in part of that weight."]}, "run_times": {"this_property": ["Our DFT code, r²SCAN single point with density of states, 2 runs (10 atoms, 648 k-points, 3,584-point k-mesh for the density of states): 83 to 87 s each on 16 vCPUs (AMD EPYC).", "Of these, the runs added for the analysis of the shells (methods run: r²SCAN) used 23 vCPU-minutes.", "Of these, the runs added for the analysis of the Fermi level (methods run: r²SCAN) used 22 vCPU-minutes.", "A calculation may also rest on runs that weren't added for it."]}}